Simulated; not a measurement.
{"material": "amorphous Si₀.₉Zr₀.₁O₂ on GaN", "family": "amorphous insulators on GaN and silicon carbide", "design": {"channel": "GaN", "host": "Si", "guest": "Zr", "share": 0.1, "nitrogen": 0}, "what": "one periodic stack of amorphous Si₀.₉Zr₀.₁O₂ and GaN(0001), with two interfaces", "formula": "Ga120Zr4H18N120O89Si36", "method": "Quenched from the melt with the learned potential PET-MAD, and partly relaxed in r²SCAN with the channel's inner planes held. The barriers use this stack's line-up, HSE06 edges for the channel, and dielectric-dependent PBE0 edges for the vibrating glass. The channel is two mirrored halves, whose backs are capped with hydrogen and face each other across a gap.", "check_against_measurements": {"summary": "Barriers for holes were compared with 18 photoemission values from three groups, mostly of simple oxides on GaN. A change of insulator within one group's values was 0.63 eV off, against 1.03 eV for predicting no change, but among the metal oxides alone it was hardly better than predicting no change. Barriers for electrons failed the same check (1.6 eV off, no better than no change), and oxynitrides, the interface's own dipole and the other properties are unchecked.", "properties": {"barrier for holes": {"bar": "missed, with an error in a change of 0.63 eV, where 0.5 was allowed and predicting no change gives 1.03", "least_change_taken_as_resolved": "0.65 eV"}}, "failed": {"barrier for electrons": "an error in a change of 1.63 eV, against a bar of 0.50 and 1.60 for predicting no change"}}, "known_limit": "Against 12 measured cases on GaN and SiC, ten of this method's conduction edges were within about 0.8 eV, as often high as low. MgO's was about 3 eV too low, and that of an oxide of Al and Ti 1.5 eV too high. So a change in the barrier for electrons between insulators was no better than predicting none.", "caveats": ["By our own rule, a cell is partly crystallised if its cations' strongest Bragg peak is over half a perfect crystal's. Glassy ones have 0.15 to 0.4 of it, and some lie between.", "The hybrid's gaps of these glasses can miss those of real films by about 2 eV either way. Silica's is 9.9 eV against a measured 8.9 (Afanas'ev and Stesmans, 2000), and MgO's barriers on GaN are 2.3 eV for holes and 0.1 for electrons, against a measured 1.2 and 2.8 (Supardan and colleagues, 2019)."], "against_photoemission": "This very pair wasn't compared. In the check's SiO₂ on GaN, the barrier for holes is within 0.1 eV of the median of 2 series of measurements (whose values span 1.2 eV). This design may miss by another amount.", "quench_ps": 13.8, "partly_crystallised": false, "strongest_bragg_peak_of_the_cations": 0.211, "barriers_ev": {"electrons": 3.792, "holes": 2.445}, "r2scan_gap_at_one_k_point_ev": 1.213, "largest_force_left_ev_angstrom": 0.107, "structure_from_learned_potential": {"lattice_angstrom": [[9.567, 5.524, 0.0], [-9.567, 5.524, 0.0], [0.0, 0.0, 47.726]], "sites_fractional": [["Ga", 0.9966, 0.5003, 0.5832], ["Ga", 0.1684, 0.8457, 0.587], ["Ga", 0.9994, 0.0014, 0.5881], ["Ga", 0.1617, 0.3347, 0.591], ["Ga", 0.3354, 0.6754, 0.5917], ["Ga", 0.3366, 0.1775, 0.5861], ["Ga", 0.4898, 0.4851, 0.5853], ["Ga", 0.6656, 0.8359, 0.5866], ["Ga", 0.5056, 0.0085, 0.5887], ["Ga", 0.6716, 0.3414, 0.5875], ["Ga", 0.833, 0.6677, 0.588], ["Ga", 0.8345, 0.1679, 0.5851], ["N", 0.1686, 0.6736, 0.5763], ["N", 0.3407, 0.0101, 0.5741], ["N", 0.1654, 0.1709, 0.5753], ["N", 0.3302, 0.504, 0.5772], ["N", 0.4975, 0.8372, 0.5752], ["N", 0.5071, 0.3345, 0.5708], ["N", 0.6595, 0.6621, 0.576], ["N", 0.8335, 0.0015, 0.5727], ["N", 0.6709, 0.1736, 0.5745], ["N", 0.8321, 0.5045, 0.5722], ["N", 0.9975, 0.8359, 0.5739], ["N", 0.0017, 0.3333, 0.5726], ["Ga", 0.1682, 0.6686, 0.534], ["Ga", 0.3352, 0.002, 0.5334], ["Ga", 0.1658, 0.1673, 0.5341], ["Ga", 0.3317, 0.5005, 0.5346], ["Ga", 0.4992, 0.8338, 0.5341], ["Ga", 0.5012, 0.3333, 0.5316], ["Ga", 0.6663, 0.666, 0.534], ["Ga", 0.834, 0.0003, 0.5328], ["Ga", 0.667, 0.1678, 0.5335], ["Ga", 0.8318, 0.5002, 0.5325], ["Ga", 0.9993, 0.8337, 0.5335], ["Ga", 0.0005, 0.3322, 0.5326], ["N", 0.0, 0.5, 0.5201], ["N", 0.1667, 0.8333, 0.5201], ["N", 0.0, 0.0, 0.5201], ["N", 0.1667, 0.3333, 0.5201], ["N", 0.3333, 0.6667, 0.5201], ["N", 0.3333, 0.1667, 0.5201], ["N", 0.5, 0.5, 0.5201], ["N", 0.6667, 0.8333, 0.5201], ["N", 0.5, 0.0, 0.5201], ["N", 0.6667, 0.3333, 0.5201], ["N", 0.8333, 0.6667, 0.5201], ["N", 0.8333, 0.1667, 0.5201], ["Ga", 0.0, 0.5, 0.4791], ["Ga", 0.1667, 0.8333, 0.4791], ["Ga", 0.0, 0.0, 0.4791], ["Ga", 0.1667, 0.3333, 0.4791], ["Ga", 0.3333, 0.6667, 0.4791], ["Ga", 0.3333, 0.1667, 0.4791], ["Ga", 0.5, 0.5, 0.4791], ["Ga", 0.6667, 0.8333, 0.4791], ["Ga", 0.5, 0.0, 0.4791], ["Ga", 0.6667, 0.3333, 0.4791], ["Ga", 0.8333, 0.6667, 0.4791], ["Ga", 0.8333, 0.1667, 0.4791], ["N", 0.1667, 0.6667, 0.4656], ["N", 0.3333, 1.0, 0.4656], ["N", 0.1667, 0.1667, 0.4656], ["N", 0.3333, 0.5, 0.4656], ["N", 0.5, 0.8333, 0.4656], ["N", 0.5, 0.3333, 0.4656], ["N", 0.6667, 0.6667, 0.4656], ["N", 0.8333, 1.0, 0.4656], ["N", 0.6667, 0.1667, 0.4656], ["N", 0.8333, 0.5, 0.4656], ["N", 0.0, 0.8333, 0.4656], ["N", 1.0, 0.3333, 0.4656], ["Ga", 0.1667, 0.6667, 0.4246], ["Ga", 0.3333, 1.0, 0.4246], ["Ga", 0.1667, 0.1667, 0.4246], ["Ga", 0.3333, 0.5, 0.4246], ["Ga", 0.5, 0.8333, 0.4246], ["Ga", 0.5, 0.3333, 0.4246], ["Ga", 0.6667, 0.6667, 0.4246], ["Ga", 0.8333, 1.0, 0.4246], ["Ga", 0.6667, 0.1667, 0.4246], ["Ga", 0.8333, 0.5, 0.4246], ["Ga", 0.0, 0.8333, 0.4246], ["Ga", 1.0, 0.3333, 0.4246], ["N", 0.0, 0.5, 0.4112], ["N", 0.1667, 0.8333, 0.4112], ["N", 0.0, 0.0, 0.4112], ["N", 0.1667, 0.3333, 0.4112], ["N", 0.3333, 0.6667, 0.4112], ["N", 0.3333, 0.1667, 0.4112], ["N", 0.5, 0.5, 0.4112], ["N", 0.6667, 0.8333, 0.4112], ["N", 0.5, 0.0, 0.4112], ["N", 0.6667, 0.3333, 0.4112], ["N", 0.8333, 0.6667, 0.4112], ["N", 0.8333, 0.1667, 0.4112], ["Ga", 0.0, 0.5, 0.3702], ["Ga", 0.1667, 0.8333, 0.3702], ["Ga", 0.0, 0.0, 0.3702], ["Ga", 0.1667, 0.3333, 0.3702], ["Ga", 0.3333, 0.6667, 0.3702], ["Ga", 0.3333, 0.1667, 0.3702], ["Ga", 0.5, 0.5, 0.3702], ["Ga", 0.6667, 0.8333, 0.3702], ["Ga", 0.5, 0.0, 0.3702], ["Ga", 0.6667, 0.3333, 0.3702], ["Ga", 0.8333, 0.6667, 0.3702], ["Ga", 0.8333, 0.1667, 0.3702], ["N", 0.1667, 0.6667, 0.3568], ["N", 0.3333, 1.0, 0.3568], ["N", 0.1667, 0.1667, 0.3568], ["N", 0.3333, 0.5, 0.3568], ["N", 0.5, 0.8333, 0.3568], ["N", 0.5, 0.3333, 0.3568], ["N", 0.6667, 0.6667, 0.3568], ["N", 0.8333, 1.0, 0.3568], ["N", 0.6667, 0.1667, 0.3568], ["N", 0.8333, 0.5, 0.3568], ["N", 0.0, 0.8333, 0.3568], ["N", 1.0, 0.3333, 0.3568], ["H", 0.3333, 1.0, 0.3354], ["H", 0.1667, 0.1667, 0.3354], ["H", 0.3333, 0.5, 0.3354], ["H", 0.5, 0.8333, 0.3354], ["H", 0.6667, 0.6667, 0.3354], ["H", 0.6667, 0.1667, 0.3354], ["H", 0.8333, 0.5, 0.3354], ["H", 0.0, 0.8333, 0.3354], ["H", 1.0, 0.3333, 0.3354], ["Ga", 0.9952, 0.4947, 0.9991], ["Ga", 0.1682, 0.8272, 0.002], ["Ga", 0.0006, 0.995, 0.9992], ["Ga", 0.1614, 0.3384, 0.9979], ["Ga", 0.335, 0.6647, 0.9989], ["Ga", 0.3349, 0.164, 0.0017], ["Ga", 0.4895, 0.4918, 0.9986], ["Ga", 0.6707, 0.8322, 0.9987], ["Ga", 0.5065, 0.0035, 0.0043], ["Ga", 0.6658, 0.3423, 0.0], ["Ga", 0.8325, 0.6629, 0.0015], ["Ga", 0.8212, 0.16, 0.9983], ["N", 0.167, 0.6588, 0.0134], ["N", 0.3349, 0.9963, 0.0142], ["N", 0.1647, 0.1675, 0.0109], ["N", 0.331, 0.4976, 0.014], ["N", 0.5036, 0.8345, 0.0127], ["N", 0.4974, 0.335, 0.0144], ["N", 0.66, 0.6591, 0.0116], ["N", 0.8374, 0.0006, 0.0131], ["N", 0.6647, 0.1746, 0.014], ["N", 0.8344, 0.5012, 0.0155], ["N", 0.0, 0.8325, 0.0141], ["N", 0.9901, 0.3244, 0.0124], ["Ga", 0.1664, 0.6642, 0.0541], ["Ga", 0.3331, 0.9996, 0.0552], ["Ga", 0.1657, 0.1675, 0.0534], ["Ga", 0.3333, 0.4993, 0.0542], ["Ga", 0.5003, 0.8322, 0.0543], ["Ga", 0.5007, 0.335, 0.0546], ["Ga", 0.6651, 0.6649, 0.0536], ["Ga", 0.8345, 0.0008, 0.0538], ["Ga", 0.668, 0.1693, 0.0548], ["Ga", 0.8341, 0.5002, 0.055], ["Ga", 0.9996, 0.8335, 0.0547], ["Ga", 0.9986, 0.332, 0.0535], ["N", 0.0, 0.5, 0.0678], ["N", 0.1667, 0.8333, 0.0678], ["N", 0.0, 0.0, 0.0678], ["N", 0.1667, 0.3333, 0.0678], ["N", 0.3333, 0.6667, 0.0678], ["N", 0.3333, 0.1667, 0.0678], ["N", 0.5, 0.5, 0.0678], ["N", 0.6667, 0.8333, 0.0678], ["N", 0.5, 0.0, 0.0678], ["N", 0.6667, 0.3333, 0.0678], ["N", 0.8333, 0.6667, 0.0678], ["N", 0.8333, 0.1667, 0.0678], ["Ga", 0.0, 0.5, 0.1088], ["Ga", 0.1667, 0.8333, 0.1088], ["Ga", 0.0, 0.0, 0.1088], ["Ga", 0.1667, 0.3333, 0.1088], ["Ga", 0.3333, 0.6667, 0.1088], ["Ga", 0.3333, 0.1667, 0.1088], ["Ga", 0.5, 0.5, 0.1088], ["Ga", 0.6667, 0.8333, 0.1088], ["Ga", 0.5, 0.0, 0.1088], ["Ga", 0.6667, 0.3333, 0.1088], ["Ga", 0.8333, 0.6667, 0.1088], ["Ga", 0.8333, 0.1667, 0.1088], ["N", 0.1667, 0.6667, 0.1223], ["N", 0.3333, 1.0, 0.1223], ["N", 0.1667, 0.1667, 0.1223], ["N", 0.3333, 0.5, 0.1223], ["N", 0.5, 0.8333, 0.1223], ["N", 0.5, 0.3333, 0.1223], ["N", 0.6667, 0.6667, 0.1223], ["N", 0.8333, 1.0, 0.1223], ["N", 0.6667, 0.1667, 0.1223], ["N", 0.8333, 0.5, 0.1223], ["N", 0.0, 0.8333, 0.1223], ["N", 1.0, 0.3333, 0.1223], ["Ga", 0.1667, 0.6667, 0.1633], ["Ga", 0.3333, 1.0, 0.1633], ["Ga", 0.1667, 0.1667, 0.1633], ["Ga", 0.3333, 0.5, 0.1633], ["Ga", 0.5, 0.8333, 0.1633], ["Ga", 0.5, 0.3333, 0.1633], ["Ga", 0.6667, 0.6667, 0.1633], ["Ga", 0.8333, 1.0, 0.1633], ["Ga", 0.6667, 0.1667, 0.1633], ["Ga", 0.8333, 0.5, 0.1633], ["Ga", 0.0, 0.8333, 0.1633], ["Ga", 1.0, 0.3333, 0.1633], ["N", 0.0, 0.5, 0.1767], ["N", 0.1667, 0.8333, 0.1767], ["N", 0.0, 0.0, 0.1767], ["N", 0.1667, 0.3333, 0.1767], ["N", 0.3333, 0.6667, 0.1767], ["N", 0.3333, 0.1667, 0.1767], ["N", 0.5, 0.5, 0.1767], ["N", 0.6667, 0.8333, 0.1767], ["N", 0.5, 0.0, 0.1767], ["N", 0.6667, 0.3333, 0.1767], ["N", 0.8333, 0.6667, 0.1767], ["N", 0.8333, 0.1667, 0.1767], ["Ga", 0.0, 0.5, 0.2177], ["Ga", 0.1667, 0.8333, 0.2177], ["Ga", 0.0, 0.0, 0.2177], ["Ga", 0.1667, 0.3333, 0.2177], ["Ga", 0.3333, 0.6667, 0.2177], ["Ga", 0.3333, 0.1667, 0.2177], ["Ga", 0.5, 0.5, 0.2177], ["Ga", 0.6667, 0.8333, 0.2177], ["Ga", 0.5, 0.0, 0.2177], ["Ga", 0.6667, 0.3333, 0.2177], ["Ga", 0.8333, 0.6667, 0.2177], ["Ga", 0.8333, 0.1667, 0.2177], ["N", 0.1667, 0.6667, 0.2311], ["N", 0.3333, 1.0, 0.2311], ["N", 0.1667, 0.1667, 0.2311], ["N", 0.3333, 0.5, 0.2311], ["N", 0.5, 0.8333, 0.2311], ["N", 0.5, 0.3333, 0.2311], ["N", 0.6667, 0.6667, 0.2311], ["N", 0.8333, 1.0, 0.2311], ["N", 0.6667, 0.1667, 0.2311], ["N", 0.8333, 0.5, 0.2311], ["N", 0.0, 0.8333, 0.2311], ["N", 1.0, 0.3333, 0.2311], ["H", 0.3333, 1.0, 0.2525], ["H", 0.1667, 0.1667, 0.2525], ["H", 0.3333, 0.5, 0.2525], ["H", 0.5, 0.8333, 0.2525], ["H", 0.6667, 0.6667, 0.2525], ["H", 0.6667, 0.1667, 0.2525], ["H", 0.8333, 0.5, 0.2525], ["H", 0.0, 0.8333, 0.2525], ["H", 1.0, 0.3333, 0.2525], ["O", 0.6457, 0.3615, 0.6259], ["O", 0.8932, 0.4424, 0.8606], ["O", 0.5453, 0.0438, 0.6263], ["Si", 0.0875, 0.9133, 0.7073], ["O", 0.2589, 0.1128, 0.8698], ["O", 0.1911, 0.9335, 0.6211], ["O", 0.8859, 0.5754, 0.7434], ["O", 0.1066, 0.5597, 0.7305], ["Si", 0.0539, 0.0739, 0.9322], ["O", 0.6186, 0.0824, 0.7319], ["O", 0.6101, 0.337, 0.8616], ["O", 0.5427, 0.9058, 0.7728], ["Si", 0.582, 0.0309, 0.8526], ["O", 0.035, 0.0137, 0.9014], ["Si", 0.6607, 0.8495, 0.6836], ["O", 0.094, 0.7764, 0.7157], ["O", 0.5288, 0.8624, 0.6725], ["O", 0.3823, 0.6631, 0.9622], ["O", 0.71, 0.3392, 0.7178], ["O", 0.6326, 0.5156, 0.7829], ["O", 0.4531, 0.2836, 0.8097], ["O", 0.6261, 0.7143, 0.8784], ["O", 0.8478, 0.6485, 0.625], ["O", 0.4477, 0.7868, 0.898], ["O", 0.4597, 0.9192, 0.831], ["Si", 0.6407, 0.6217, 0.7605], ["O", 0.8876, 0.0483, 0.7494], ["Si", 0.0286, 0.8016, 0.9492], ["O", 0.7114, 0.0763, 0.9659], ["O", 0.6895, 0.8811, 0.7173], ["O", 0.6777, 0.406, 0.9643], ["Si", 0.2613, 0.2037, 0.7318], ["O", 0.944, 0.4671, 0.9628], ["O", 0.7287, 0.8474, 0.9628], ["O", 0.3184, 0.6558, 0.8542], ["O", 0.9736, 0.0106, 0.6258], ["O", 0.3451, 0.9147, 0.662], ["Si", 0.3804, 0.1611, 0.7865], ["Si", 0.9712, 0.3331, 0.6379], ["O", 0.3898, 0.3028, 0.7126], ["Si", 0.6958, 0.6706, 0.853], ["O", 0.7006, 0.9395, 0.9151], ["O", 0.502, 0.1356, 0.773], ["Si", 0.3702, 0.7719, 0.6608], ["O", 0.4633, 0.3018, 0.9171], ["O", 0.7447, 0.1419, 0.7818], ["O", 0.932, 0.4343, 0.6186], ["Si", 0.371, 0.2807, 0.9438], ["O", 0.3474, 0.707, 0.6303], ["Si", 0.5948, 0.0661, 0.7654], ["O", 0.163, 0.8147, 0.9645], ["O", 0.3083, 0.2201, 0.7643], ["Si", 0.8332, 0.0026, 0.6366], ["O", 0.6331, 0.1388, 0.6792], ["Si", 0.9213, 0.9187, 0.8224], ["O", 0.0331, 0.9552, 0.9579], ["O", 0.8125, 0.5654, 0.6885], ["Zr", 0.4835, 0.4995, 0.6978], ["Si", 0.3324, 0.7564, 0.828], ["O", 0.9054, 0.0356, 0.803], ["O", 0.303, 0.5298, 0.9122], ["Si", 0.1419, 0.8443, 0.7993], ["O", 0.2051, 0.21, 0.9359], ["Si", 0.6085, 0.844, 0.8892], ["O", 0.7652, 0.7975, 0.8294], ["Si", 0.7133, 0.1993, 0.7093], ["O", 0.082, 0.8356, 0.8669], ["Si", 0.8286, 0.4972, 0.9489], ["O", 0.3828, 0.3105, 0.6164], ["O", 0.5103, 0.6473, 0.7615], ["Si", 0.88, 0.126, 0.7812], ["Si", 0.9852, 0.217, 0.7349], ["O", 0.1275, 0.2295, 0.7244], ["Si", 0.0551, 0.6679, 0.7416], ["O", 0.2627, 0.0083, 0.7968], ["O", 0.6916, 0.8799, 0.6233], ["O", 0.5057, 0.0581, 0.8787], ["O", 0.1202, 0.9433, 0.6744], ["O", 0.6618, 0.951, 0.8629], ["Si", 0.505, 0.0733, 0.6563], ["O", 0.3548, 0.7321, 0.7406], ["O", 0.3825, 0.1765, 0.9654], ["Si", 0.1747, 0.8736, 0.6518], ["O", 0.8536, 0.1643, 0.6274], ["Si", 0.7611, 0.9877, 0.946], ["O", 0.5075, 0.4364, 0.6615], ["O", 0.8748, 0.2254, 0.7142], ["O", 0.9299, 0.1006, 0.9425], ["O", 0.0908, 0.707, 0.6533], ["O", 0.5773, 0.5368, 0.8348], ["Si", 0.4951, 0.3213, 0.6401], ["Si", 0.7476, 0.3477, 0.846], ["Zr", 0.8943, 0.5476, 0.652], ["O", 0.117, 0.7561, 0.7699], ["O", 0.12, 0.354, 0.628], ["O", 0.8092, 0.6392, 0.865], ["O", 0.7783, 0.7771, 0.7586], ["Si", 0.5984, 0.4352, 0.8133], ["O", 0.0148, 0.7756, 0.9174], ["Si", 0.3075, 0.5141, 0.9461], ["O", 0.6974, 0.1807, 0.8392], ["Zr", 0.4522, 0.2012, 0.8826], ["O", 0.8042, 0.977, 0.67], ["O", 0.9352, 0.8944, 0.7141], ["Zr", 0.9682, 0.6312, 0.8848], ["Si", 0.4376, 0.7409, 0.7693], ["O", 0.9998, 0.8491, 0.8052], ["O", 0.7325, 0.414, 0.816], ["O", 0.2033, 0.0407, 0.7251], ["O", 0.6155, 0.6896, 0.6812], ["Si", 0.099, 0.9845, 0.8722], ["O", 0.3201, 0.5108, 0.712], ["O", 0.6438, 0.5436, 0.7297], ["Si", 0.2997, 0.6495, 0.8897], ["O", 0.1655, 0.4056, 0.9624], ["O", 0.0007, 0.2741, 0.7672], ["Si", 0.769, 0.5048, 0.7194], ["O", 0.8317, 0.5031, 0.9161], ["O", 0.2714, 0.6776, 0.6858], ["Si", 0.2626, 0.6165, 0.717], ["O", 0.4352, 0.1714, 0.6558], ["O", 0.9354, 0.3809, 0.6668], ["O", 0.0116, 0.0134, 0.8479], ["O", 0.1541, 0.6396, 0.8943], ["O", 0.192, 0.766, 0.8211], ["O", 0.3569, 0.6895, 0.7987], ["O", 0.8791, 0.6678, 0.9629], ["Si", 0.819, 0.8915, 0.7343], ["O", 0.4127, 0.44, 0.9575]]}, "structure_after_r2scan": {"lattice_angstrom": [[9.567, 5.524, 0.0], [-9.567, 5.524, 0.0], [0.0, 0.0, 47.726]], "sites_fractional": [["Ga", 0.9947, 0.4965, 0.5839], ["Ga", 0.1686, 0.8422, 0.5875], ["Ga", 0.9997, 0.0006, 0.5879], ["Ga", 0.1632, 0.3318, 0.5908], ["Ga", 0.3347, 0.6733, 0.5921], ["Ga", 0.3326, 0.1696, 0.5866], ["Ga", 0.4986, 0.4974, 0.5824], ["Ga", 0.6669, 0.8374, 0.5865], ["Ga", 0.5049, 0.0064, 0.5897], ["Ga", 0.668, 0.3395, 0.5889], ["Ga", 0.8366, 0.6668, 0.5888], ["Ga", 0.8346, 0.1674, 0.5857], ["N", 0.1672, 0.6697, 0.5766], ["N", 0.3401, 0.006, 0.5742], ["N", 0.1644, 0.1689, 0.5747], ["N", 0.3315, 0.5033, 0.5773], ["N", 0.497, 0.8355, 0.5755], ["N", 0.5028, 0.3354, 0.5723], ["N", 0.667, 0.6677, 0.5754], ["N", 0.834, 0.0023, 0.5728], ["N", 0.6697, 0.1724, 0.5752], ["N", 0.83, 0.5011, 0.5727], ["N", 0.9993, 0.835, 0.5742], ["N", 0.002, 0.3318, 0.5728], ["Ga", 0.1677, 0.668, 0.5343], ["Ga", 0.3351, 0.0012, 0.5336], ["Ga", 0.1657, 0.1671, 0.534], ["Ga", 0.3308, 0.5003, 0.5341], ["Ga", 0.4989, 0.8339, 0.5343], ["Ga", 0.5008, 0.3325, 0.5323], ["Ga", 0.6685, 0.6679, 0.5334], ["Ga", 0.8343, 0.0009, 0.5328], ["Ga", 0.6668, 0.1676, 0.534], ["Ga", 0.8316, 0.4998, 0.5329], ["Ga", 0.9997, 0.8336, 0.5337], ["Ga", 0.0003, 0.3321, 0.5328], ["N", 0.0, 0.5, 0.5201], ["N", 0.1667, 0.8333, 0.5201], ["N", 0.0, 0.0, 0.5201], ["N", 0.1667, 0.3333, 0.5201], ["N", 0.3333, 0.6667, 0.5201], ["N", 0.3333, 0.1667, 0.5201], ["N", 0.5, 0.5, 0.5201], ["N", 0.6667, 0.8333, 0.5201], ["N", 0.5, 0.0, 0.5201], ["N", 0.6667, 0.3333, 0.5201], ["N", 0.8333, 0.6667, 0.5201], ["N", 0.8333, 0.1667, 0.5201], ["Ga", 0.0, 0.5, 0.4791], ["Ga", 0.1667, 0.8333, 0.4791], ["Ga", 0.0, 0.0, 0.4791], ["Ga", 0.1667, 0.3333, 0.4791], ["Ga", 0.3333, 0.6667, 0.4791], ["Ga", 0.3333, 0.1667, 0.4791], ["Ga", 0.5, 0.5, 0.4791], ["Ga", 0.6667, 0.8333, 0.4791], ["Ga", 0.5, 0.0, 0.4791], ["Ga", 0.6667, 0.3333, 0.4791], ["Ga", 0.8333, 0.6667, 0.4791], ["Ga", 0.8333, 0.1667, 0.4791], ["N", 0.1667, 0.6667, 0.4656], ["N", 0.3333, 1.0, 0.4656], ["N", 0.1667, 0.1667, 0.4656], ["N", 0.3333, 0.5, 0.4656], ["N", 0.5, 0.8333, 0.4656], ["N", 0.5, 0.3333, 0.4656], ["N", 0.6667, 0.6667, 0.4656], ["N", 0.8333, 1.0, 0.4656], ["N", 0.6667, 0.1667, 0.4656], ["N", 0.8333, 0.5, 0.4656], ["N", 0.0, 0.8333, 0.4656], ["N", 1.0, 0.3333, 0.4656], ["Ga", 0.1667, 0.6667, 0.4246], ["Ga", 0.3333, 1.0, 0.4246], ["Ga", 0.1667, 0.1667, 0.4246], ["Ga", 0.3333, 0.5, 0.4246], ["Ga", 0.5, 0.8333, 0.4246], ["Ga", 0.5, 0.3333, 0.4246], ["Ga", 0.6667, 0.6667, 0.4246], ["Ga", 0.8333, 1.0, 0.4246], ["Ga", 0.6667, 0.1667, 0.4246], ["Ga", 0.8333, 0.5, 0.4246], ["Ga", 0.0, 0.8333, 0.4246], ["Ga", 1.0, 0.3333, 0.4246], ["N", 0.0, 0.5, 0.4112], ["N", 0.1667, 0.8333, 0.4112], ["N", 0.0, 0.0, 0.4112], ["N", 0.1667, 0.3333, 0.4112], ["N", 0.3333, 0.6667, 0.4112], ["N", 0.3333, 0.1667, 0.4112], ["N", 0.5, 0.5, 0.4112], ["N", 0.6667, 0.8333, 0.4112], ["N", 0.5, 0.0, 0.4112], ["N", 0.6667, 0.3333, 0.4112], ["N", 0.8333, 0.6667, 0.4112], ["N", 0.8333, 0.1667, 0.4112], ["Ga", 0.0, 0.5, 0.3702], ["Ga", 0.1667, 0.8333, 0.3702], ["Ga", 0.0, 0.0, 0.3702], ["Ga", 0.1667, 0.3333, 0.3702], ["Ga", 0.3333, 0.6667, 0.3702], ["Ga", 0.3333, 0.1667, 0.3702], ["Ga", 0.5, 0.5, 0.3702], ["Ga", 0.6667, 0.8333, 0.3702], ["Ga", 0.5, 0.0, 0.3702], ["Ga", 0.6667, 0.3333, 0.3702], ["Ga", 0.8333, 0.6667, 0.3702], ["Ga", 0.8333, 0.1667, 0.3702], ["N", 0.1667, 0.6667, 0.3568], ["N", 0.3333, 1.0, 0.3568], ["N", 0.1667, 0.1667, 0.3568], ["N", 0.3333, 0.5, 0.3568], ["N", 0.5, 0.8333, 0.3568], ["N", 0.5, 0.3333, 0.3568], ["N", 0.6667, 0.6667, 0.3568], ["N", 0.8333, 1.0, 0.3568], ["N", 0.6667, 0.1667, 0.3568], ["N", 0.8333, 0.5, 0.3568], ["N", 0.0, 0.8333, 0.3568], ["N", 1.0, 0.3333, 0.3568], ["H", 0.3333, 1.0, 0.3354], ["H", 0.1667, 0.1667, 0.3354], ["H", 0.3333, 0.5, 0.3354], ["H", 0.5, 0.8333, 0.3354], ["H", 0.6667, 0.6667, 0.3354], ["H", 0.6667, 0.1667, 0.3354], ["H", 0.8333, 0.5, 0.3354], ["H", 0.0, 0.8333, 0.3354], ["H", 1.0, 0.3333, 0.3354], ["Ga", 0.9951, 0.4918, 0.999], ["Ga", 0.1694, 0.8257, 0.002], ["Ga", 0.0005, 0.9928, 0.9997], ["Ga", 0.162, 0.3369, 0.9984], ["Ga", 0.3358, 0.6626, 0.9989], ["Ga", 0.3358, 0.1622, 0.0017], ["Ga", 0.4906, 0.4899, 0.999], ["Ga", 0.6705, 0.8291, 0.9997], ["Ga", 0.5088, 0.0021, 0.0028], ["Ga", 0.6663, 0.3409, 0.0002], ["Ga", 0.8333, 0.6614, 0.0018], ["Ga", 0.8209, 0.1567, 0.9985], ["N", 0.1672, 0.6566, 0.0132], ["N", 0.3367, 0.9947, 0.0139], ["N", 0.1654, 0.1658, 0.0111], ["N", 0.3323, 0.4963, 0.0141], ["N", 0.5039, 0.8328, 0.0127], ["N", 0.4978, 0.3329, 0.0146], ["N", 0.6614, 0.657, 0.0122], ["N", 0.8376, 0.9987, 0.0135], ["N", 0.6656, 0.1731, 0.0138], ["N", 0.8351, 0.4996, 0.0155], ["N", 0.0012, 0.8309, 0.0143], ["N", 0.9904, 0.3224, 0.0125], ["Ga", 0.1663, 0.6638, 0.054], ["Ga", 0.3338, 0.9994, 0.0549], ["Ga", 0.1658, 0.1673, 0.0534], ["Ga", 0.3334, 0.4994, 0.0543], ["Ga", 0.5001, 0.8324, 0.0542], ["Ga", 0.5007, 0.3347, 0.0547], ["Ga", 0.6653, 0.6645, 0.0538], ["Ga", 0.8346, 0.0008, 0.0541], ["Ga", 0.6676, 0.1689, 0.0546], ["Ga", 0.834, 0.4999, 0.055], ["Ga", 0.9997, 0.8333, 0.0548], ["Ga", 0.9984, 0.3317, 0.0535], ["N", 0.0, 0.5, 0.0678], ["N", 0.1667, 0.8333, 0.0678], ["N", 0.0, 0.0, 0.0678], ["N", 0.1667, 0.3333, 0.0678], ["N", 0.3333, 0.6667, 0.0678], ["N", 0.3333, 0.1667, 0.0678], ["N", 0.5, 0.5, 0.0678], ["N", 0.6667, 0.8333, 0.0678], ["N", 0.5, 0.0, 0.0678], ["N", 0.6667, 0.3333, 0.0678], ["N", 0.8333, 0.6667, 0.0678], ["N", 0.8333, 0.1667, 0.0678], ["Ga", 0.0, 0.5, 0.1088], ["Ga", 0.1667, 0.8333, 0.1088], ["Ga", 0.0, 0.0, 0.1088], ["Ga", 0.1667, 0.3333, 0.1088], ["Ga", 0.3333, 0.6667, 0.1088], ["Ga", 0.3333, 0.1667, 0.1088], ["Ga", 0.5, 0.5, 0.1088], ["Ga", 0.6667, 0.8333, 0.1088], ["Ga", 0.5, 0.0, 0.1088], ["Ga", 0.6667, 0.3333, 0.1088], ["Ga", 0.8333, 0.6667, 0.1088], ["Ga", 0.8333, 0.1667, 0.1088], ["N", 0.1667, 0.6667, 0.1223], ["N", 0.3333, 1.0, 0.1223], ["N", 0.1667, 0.1667, 0.1223], ["N", 0.3333, 0.5, 0.1223], ["N", 0.5, 0.8333, 0.1223], ["N", 0.5, 0.3333, 0.1223], ["N", 0.6667, 0.6667, 0.1223], ["N", 0.8333, 1.0, 0.1223], ["N", 0.6667, 0.1667, 0.1223], ["N", 0.8333, 0.5, 0.1223], ["N", 0.0, 0.8333, 0.1223], ["N", 1.0, 0.3333, 0.1223], ["Ga", 0.1667, 0.6667, 0.1633], ["Ga", 0.3333, 1.0, 0.1633], ["Ga", 0.1667, 0.1667, 0.1633], ["Ga", 0.3333, 0.5, 0.1633], ["Ga", 0.5, 0.8333, 0.1633], ["Ga", 0.5, 0.3333, 0.1633], ["Ga", 0.6667, 0.6667, 0.1633], ["Ga", 0.8333, 1.0, 0.1633], ["Ga", 0.6667, 0.1667, 0.1633], ["Ga", 0.8333, 0.5, 0.1633], ["Ga", 0.0, 0.8333, 0.1633], ["Ga", 1.0, 0.3333, 0.1633], ["N", 0.0, 0.5, 0.1767], ["N", 0.1667, 0.8333, 0.1767], ["N", 0.0, 0.0, 0.1767], ["N", 0.1667, 0.3333, 0.1767], ["N", 0.3333, 0.6667, 0.1767], ["N", 0.3333, 0.1667, 0.1767], ["N", 0.5, 0.5, 0.1767], ["N", 0.6667, 0.8333, 0.1767], ["N", 0.5, 0.0, 0.1767], ["N", 0.6667, 0.3333, 0.1767], ["N", 0.8333, 0.6667, 0.1767], ["N", 0.8333, 0.1667, 0.1767], ["Ga", 0.0, 0.5, 0.2177], ["Ga", 0.1667, 0.8333, 0.2177], ["Ga", 0.0, 0.0, 0.2177], ["Ga", 0.1667, 0.3333, 0.2177], ["Ga", 0.3333, 0.6667, 0.2177], ["Ga", 0.3333, 0.1667, 0.2177], ["Ga", 0.5, 0.5, 0.2177], ["Ga", 0.6667, 0.8333, 0.2177], ["Ga", 0.5, 0.0, 0.2177], ["Ga", 0.6667, 0.3333, 0.2177], ["Ga", 0.8333, 0.6667, 0.2177], ["Ga", 0.8333, 0.1667, 0.2177], ["N", 0.1667, 0.6667, 0.2311], ["N", 0.3333, 1.0, 0.2311], ["N", 0.1667, 0.1667, 0.2311], ["N", 0.3333, 0.5, 0.2311], ["N", 0.5, 0.8333, 0.2311], ["N", 0.5, 0.3333, 0.2311], ["N", 0.6667, 0.6667, 0.2311], ["N", 0.8333, 1.0, 0.2311], ["N", 0.6667, 0.1667, 0.2311], ["N", 0.8333, 0.5, 0.2311], ["N", 0.0, 0.8333, 0.2311], ["N", 1.0, 0.3333, 0.2311], ["H", 0.3333, 1.0, 0.2525], ["H", 0.1667, 0.1667, 0.2525], ["H", 0.3333, 0.5, 0.2525], ["H", 0.5, 0.8333, 0.2525], ["H", 0.6667, 0.6667, 0.2525], ["H", 0.6667, 0.1667, 0.2525], ["H", 0.8333, 0.5, 0.2525], ["H", 0.0, 0.8333, 0.2525], ["H", 1.0, 0.3333, 0.2525], ["O", 0.6334, 0.3509, 0.6267], ["O", 0.8935, 0.4352, 0.8615], ["O", 0.5433, 0.0386, 0.6274], ["Si", 0.09, 0.9026, 0.7088], ["O", 0.2509, 0.1102, 0.8672], ["O", 0.1944, 0.9173, 0.6226], ["O", 0.8835, 0.56, 0.7437], ["O", 0.1095, 0.5503, 0.732], ["Si", 0.0516, 0.0679, 0.9331], ["O", 0.6234, 0.0694, 0.7344], ["O", 0.6124, 0.333, 0.8634], ["O", 0.5535, 0.89, 0.7743], ["Si", 0.5734, 0.0204, 0.8536], ["O", 0.0422, 0.009, 0.9026], ["Si", 0.6629, 0.8337, 0.6839], ["O", 0.0912, 0.7623, 0.7165], ["O", 0.5315, 0.8471, 0.6723], ["O", 0.3824, 0.6599, 0.9622], ["O", 0.7089, 0.3217, 0.719], ["O", 0.6273, 0.4962, 0.7836], ["O", 0.4533, 0.2651, 0.8117], ["O", 0.6174, 0.7025, 0.8782], ["O", 0.8512, 0.6412, 0.6256], ["O", 0.4405, 0.7769, 0.8987], ["O", 0.4566, 0.9068, 0.8314], ["Si", 0.6373, 0.6038, 0.7612], ["O", 0.8825, 0.0328, 0.7508], ["Si", 0.0281, 0.7968, 0.9494], ["O", 0.7053, 0.0636, 0.9667], ["O", 0.6899, 0.8656, 0.7176], ["O", 0.6748, 0.4042, 0.9645], ["Si", 0.2651, 0.1899, 0.7334], ["O", 0.9384, 0.4599, 0.963], ["O", 0.7319, 0.8403, 0.9641], ["O", 0.3137, 0.6432, 0.8549], ["O", 0.9735, 0.0027, 0.6256], ["O", 0.3481, 0.903, 0.6639], ["Si", 0.3789, 0.1433, 0.7883], ["Si", 0.9728, 0.3275, 0.6383], ["O", 0.3912, 0.2896, 0.7137], ["Si", 0.6892, 0.66, 0.8529], ["O", 0.6926, 0.9207, 0.9164], ["O", 0.4962, 0.1097, 0.7755], ["Si", 0.3711, 0.7593, 0.6618], ["O", 0.4505, 0.2923, 0.9161], ["O", 0.7456, 0.1304, 0.7844], ["O", 0.9268, 0.4247, 0.619], ["Si", 0.3669, 0.2757, 0.944], ["O", 0.3441, 0.6977, 0.6309], ["Si", 0.5968, 0.0495, 0.7678], ["O", 0.1634, 0.8109, 0.9645], ["O", 0.3151, 0.2084, 0.7657], ["Si", 0.8341, 0.9949, 0.6371], ["O", 0.6426, 0.1176, 0.681], ["Si", 0.9111, 0.9006, 0.8236], ["O", 0.0322, 0.9498, 0.9584], ["O", 0.8017, 0.5447, 0.689], ["Zr", 0.478, 0.4828, 0.6978], ["Si", 0.3291, 0.744, 0.8287], ["O", 0.9091, 0.0244, 0.8041], ["O", 0.3004, 0.5204, 0.9126], ["Si", 0.1351, 0.8292, 0.8008], ["O", 0.1992, 0.2065, 0.9382], ["Si", 0.6009, 0.8314, 0.89], ["O", 0.7502, 0.7829, 0.8284], ["Si", 0.717, 0.1833, 0.7113], ["O", 0.0914, 0.8315, 0.8682], ["Si", 0.8256, 0.494, 0.949], ["O", 0.3519, 0.2458, 0.6208], ["O", 0.5069, 0.6291, 0.7626], ["Si", 0.8801, 0.1137, 0.7829], ["Si", 0.9868, 0.201, 0.7366], ["O", 0.1288, 0.2121, 0.7265], ["Si", 0.0528, 0.655, 0.7426], ["O", 0.2539, 0.9939, 0.7984], ["O", 0.692, 0.8756, 0.6233], ["O", 0.4895, 0.0471, 0.8784], ["O", 0.1251, 0.9351, 0.6758], ["O", 0.6554, 0.9445, 0.8649], ["Si", 0.5117, 0.0616, 0.6588], ["O", 0.359, 0.7238, 0.7418], ["O", 0.3839, 0.1746, 0.9654], ["Si", 0.1782, 0.8626, 0.6536], ["O", 0.8556, 0.158, 0.6282], ["Si", 0.7568, 0.9762, 0.9466], ["O", 0.481, 0.4188, 0.6601], ["O", 0.8802, 0.2138, 0.7155], ["O", 0.9245, 0.0913, 0.9425], ["O", 0.0911, 0.6957, 0.6559], ["O", 0.5723, 0.521, 0.8356], ["Si", 0.4811, 0.2971, 0.6421], ["Si", 0.7465, 0.3386, 0.8474], ["Zr", 0.8948, 0.5391, 0.6531], ["O", 0.1107, 0.7443, 0.7708], ["O", 0.1215, 0.352, 0.6275], ["O", 0.8118, 0.6413, 0.8646], ["O", 0.7752, 0.7596, 0.7591], ["Si", 0.5959, 0.42, 0.8144], ["O", 0.012, 0.7688, 0.9178], ["Si", 0.3069, 0.5098, 0.9465], ["O", 0.6915, 0.1705, 0.8409], ["Zr", 0.4425, 0.1953, 0.8813], ["O", 0.8062, 0.9619, 0.6703], ["O", 0.9388, 0.8863, 0.7156], ["Zr", 0.9666, 0.6259, 0.8851], ["Si", 0.4399, 0.7273, 0.7706], ["O", 0.9921, 0.8309, 0.8074], ["O", 0.732, 0.4027, 0.8172], ["O", 0.2078, 0.0266, 0.7269], ["O", 0.6173, 0.6735, 0.6815], ["Si", 0.0965, 0.9759, 0.8727], ["O", 0.3203, 0.4977, 0.7142], ["O", 0.64, 0.5258, 0.7305], ["Si", 0.294, 0.6379, 0.8903], ["O", 0.165, 0.4057, 0.9633], ["O", 0.0016, 0.2595, 0.7686], ["Si", 0.7642, 0.4866, 0.7202], ["O", 0.828, 0.4989, 0.9162], ["O", 0.2761, 0.665, 0.6871], ["Si", 0.2655, 0.6062, 0.7187], ["O", 0.4534, 0.1675, 0.6626], ["O", 0.9411, 0.3766, 0.6674], ["O", 0.9899, 0.9874, 0.8506], ["O", 0.1484, 0.6274, 0.8952], ["O", 0.1873, 0.7505, 0.8219], ["O", 0.3555, 0.6775, 0.7996], ["O", 0.8798, 0.6639, 0.9634], ["Si", 0.8178, 0.8768, 0.7353], ["O", 0.4109, 0.4355, 0.9574]]}, "definitions": "The barrier for holes is the channel's valence edge less the insulator's, and that for electrons is the insulator's conduction edge less the channel's. By our own rule, the glass's valence edge passes over one filled level for every 20 anions, which in oxides usually puts it 0.2 to 0.7 eV under the highest, and with nitrogen can put it further. Its conduction edge passes over up to as many empty levels that are spread over fewer than ten atoms.", "run_times": ["r²SCAN and HSE06 on the channel's crystal (4 atoms): 11 s on 16 vCPUs (Intel Xeon).", "melt, quench and vibrations of the glass with PET-MAD, 6 runs (114 atoms): 2,374 to 2,482 s each on 4 vCPUs (AMD EPYC).", "r²SCAN relaxation of the glass in the DFT code, 6 runs (114 atoms): 124 to 277 s each on 16 vCPUs (AMD EPYC, Intel Xeon).", "levels of the glass in the DFT code, once with HSE06 and twice with dielectric-dependent PBE0, 6 runs (114 atoms): 188 to 464 s each on 16 vCPUs (AMD EPYC, Intel Xeon).", "melt and quench of the insulator on the channel with PET-MAD, 10 runs (297 atoms): 1,053 to 2,272 s each on 16 vCPUs (AMD EPYC, Intel Xeon).", "r²SCAN relaxation of the stack in the DFT code, 10 runs (387 atoms): 348 to 521 s each on 16 vCPUs (AMD EPYC)."]}